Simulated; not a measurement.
{"formula": "Ba4CaMn2O9", "space_group": "P321", "property": "Bader charges", "method": {"name": "r²SCAN+U (U = 1.7 eV on Mn), with Bader's analysis of the density", "program": "our DFT code", "known_error": "In our tests on over 100 crystals, our DFT code's and VASP's mean charges of an element differed by 0.01 e in the median, and by about 0.3 e at most, in perchlorates, where our DFT code's match a calculation with all the electrons."}, "notes": ["Sites are numbered by element in the order of the structure's list, and are given only where an element's atoms differ by 0.05 e or more.", "A Bader charge is not an oxidation state: in a salt it's usually smaller, and in an alloy it also counts how the atoms share the space.", "Our own script averages the atoms' charges, and gives any maximum of the density on a bond between two like atoms of a non-metal or metalloid to those atoms.", "The remaining notes are on the crystal's structure and ground state.", "In our tests on oxides, the gap in r²SCAN with a U missed measured ones by 0.5 eV on average, and was about as often too wide as too narrow.", "r²SCAN+U can choose the wrong magnetic order, or give one to a crystal that really has none."], "structure": {"cell": {"a": 10.131, "c": 8.201}, "sites": [["Ba", "3e", 0.3583, 0, 0], ["Ba", "3f", 0.3259, 0, 0.5], ["Ba", "6g", 0.0277, 0.6896, 0.7427], ["Ca", "1a", 0, 0, 0], ["Ca", "2d", "1/3", "2/3", 0.2468], ["Mn", "2c", 0, 0, 0.3427], ["Mn", "2d", "1/3", "2/3", 0.586], ["Mn", "2d", "1/3", "2/3", 0.9041], ["O", "3f", 0.8566, 0, 0.5], ["O", "6g", 0.0066, 0.1593, 0.2116], ["O", "6g", 0.181, 0.5261, 0.7457], ["O", "6g", 0.1855, 0.6793, 0.0355], ["O", "6g", 0.1851, 0.6761, 0.4568]], "relaxed_in": "r²SCAN+U (U = 1.7 eV on Mn)", "starting_structure": "a guess, made by putting other elements into another crystal's structure, and relaxing or resizing it with learned potentials"}, "values": {"mean_charges_e": {"Ba": 1.56, "Ca": 1.51, "Mn": 1.93, "O": -1.29}, "charges_of_unlike_sites_e": {"O1": -1.23, "O2": -1.32, "O3": -1.26, "O4": -1.31, "O5": -1.3}, "mean_basin_volumes_Å3": {"Ba": 23.3, "Ca": 12.2, "Mn": 6.7, "O": 13.8}}, "ground_state": {"method": "r²SCAN+U", "program": "our DFT code", "energy_above_hull_meV_per_atom": 0, "magnetic_order": "antiferromagnetic"}, "run_times": {"this_property": ["Our DFT code, r²SCAN+U single point with Bader charges (48 atoms, 80 k-points, spin-polarised): 2.6 min on 16 vCPUs (AMD EPYC)."]}}